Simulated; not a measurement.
{"formula": "Tl3Mg2Br7", "space_group": "Cmmm", "property": "refractive index and optical absorption", "method": {"name": "r²SCAN with spin–orbit coupling, by independent particles, with the shift that would give HSE06's gap without the coupling, and without excitons, local fields or phonons", "program": "dft", "known_error": "In our tests it missed 15 measured gaps of compounds of Tl, Pb or Bi by 0.4 eV on average, mostly too low, and eight refractive indices were 4% too high."}, "notes": ["Each transition is smeared by 0.1 eV, which limits how well an onset is placed.", "In our tests on five halides of Tl or Pb, HSE06's gap with the coupling was 0.4 to 1.0 eV narrower than the measured one.", "The remaining notes are on the crystal's structure and ground state.", "Without spin–orbit coupling, the gap in r²SCAN+rVV10 of a halide of Tl or Pb is typically about 10% too narrow.", "With spin–orbit coupling a gap in r²SCAN+rVV10 is usually too narrow, so it needn't be nearer the real one than the gap without."], "caution": "The crystal's structure or ground state is in some doubt; see the notes after the results.", "values": {"refractive_index_at_long_wavelengths": 2.06, "electronic_permittivity": 4.25, "refractive_index_at_589_nm": 2.14, "refractive_index_at_589_nm_by_polarisation": {"along a": 2.14, "along b": 2.12, "along c": 2.17}, "birefringence_at_long_wavelengths": 0.036, "birefringence_at_589_nm": 0.045, "abbe_number": 18, "onset_of_direct_absorption_at_1_per_μm_eV": 3.93, "onset_above_band_gap_eV": 0.35, "onset_of_direct_absorption_at_10_per_μm_eV": 4.3, "direct_absorption_at_589_nm_per_μm": 0, "efficiency_of_an_ideal_solar_cell_0.5_μm_thick_by_direct_absorption_percent": 0.1}, "structure": {"cell": {"a": 5.298, "b": 26.019, "c": 5.15}, "sites": [["Tl", "2a", 0, 0, 0], ["Tl", "4i", 0, 0.1875, 0], ["Mg", "4j", 0, 0.3963, 0.5], ["Br", "2c", 0.5, 0, 0.5], ["Br", "4i", 0, 0.401, 0], ["Br", "4j", 0, 0.0983, 0.5], ["Br", "4j", 0, 0.2979, 0.5]], "relaxed_in": "r²SCAN+rVV10", "starting_structure": "a calculated one from the Alexandria database"}, "ground_state": {"method": "r²SCAN+rVV10", "program": "dft", "energy_above_hull_meV_per_atom": 60, "magnetic_order": "none"}, "notes_on_the_results": {"notes": ["Every transition is moved up by 0.56 eV, which without the coupling would make the least direct gap 4.11 eV, as in HSE06. The coupling narrows r²SCAN's least direct gap by 0.30 eV, to 3.26 eV, which the shift makes 3.81 eV. It narrows r²SCAN's band gap by 0.33 eV, and the same change turns the 3.91 eV in HSE06 into 3.58 eV.", "Some polarisation reaches 1 per μm at 3.84 eV, and at 4.00 eV all of them do, a spread of 0.15 eV. By axis, it is first reached at 3.84 eV along a, 3.95 eV along b and 4.00 eV along c.", "Up to 11 eV, the mean ε₂, smoothed by 0.1 eV, has peaks of 5.4 at 5.2 eV, 5.2 at 6.8 eV and 5.1 at 9.6 eV.", "Without the coupling, by the same functional and shift, absorption would reach 1 per μm at 4.32 eV, which is 0.41 eV above its band gap of 3.91 eV; the spread between polarisations would be 0.36 eV; the index at 589 nm would be 2.11; the Abbe number would be 21.1; a film's efficiency would be 0.0%.", "The remaining notes are on the crystal's structure and ground state.", "The crystal's strongest bonds, judged by their lengths, formed layers before its relaxation, and now form a three-dimensional network."]}, "run_times": {"this_property": ["r²SCAN single point, 2 runs (12 atoms): 15 s (36 k-points) and 23 s (100 k-points) on 4 vCPUs (Intel Xeon).", "r²SCAN single point with band energies, 4 runs (12 atoms, 36 k-points): from 14 s (bands at 48 k-points) to 25 s (bands at 36 k-points) on 4 vCPUs (Intel Xeon), summing to 81 s.", "HSE06 single point with band energies (12 atoms, 20 k-points, bands at 7 k-points): 19 s on 16 vCPUs (Intel Xeon).", "r²SCAN+SOC single point with band energies (12 atoms, 36 k-points, with a search for the band edges over many further k-points): 21 s on 16 vCPUs (Intel Xeon).", "r²SCAN+SOC single point with independent-particle optics (12 atoms, 60 k-points, 1,620-point k-mesh for the optics, 234 bands): 11 min on 16 vCPUs (Intel Xeon).", "r²SCAN single point with independent-particle optics (12 atoms, 60 k-points, 1,620-point k-mesh for the optics, 117 bands): 73 s on 16 vCPUs (Intel Xeon).", "r²SCAN single point with independent-particle optics (12 atoms, 60 k-points, 117 bands, k·p interpolation between the k-points): 77 s on 4 vCPUs (Intel Xeon).", "Together these used 3.5 vCPU-hours."]}}